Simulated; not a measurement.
{"series": "On fluorinated wurtzite ZnO(10-10), with 11.9 F per nm², a reagent hands one CH₃ to one Zn atom, and leaves with one of the surface's halogen atoms", "what_changes": "the reagent", "about": "These values are gathered from the members' own records, and the series may have further members that aren't given here. A pair of members is compared in the methods that have both. The methods disagree on it if two put it in opposite orders, each by more than any stated margin, and it's otherwise too close to tell if one is within that margin. Signs are counted likewise. A percentage is null where the mean size is within the margin. Agreement between methods doesn't show that they're right.", "quantities": [{"quantity": "the barrier from the lowest earlier minimum on the surface to the saddle, in eV", "methods_and_checks": ["A model of a step in thermal atomic layer etching. Materials and reagents are varied systematically, so this pair needn't be a known or workable etch. A star marks what is bound to the surface. Each gas is the one written molecule, though some would condense or form dimers, as those of Al and Ga do strongly. Plane-wave PAW DFT on slabs in the DFT code, with no zero-point terms. A learned potential proposed the structures, r²SCAN+rVV10 converged them, and any other method is a single point on those. This sort missed our check against the temperatures at which chlorosilanes begin to exchange Cl for F on fluoride powders, which tests only an order. Over 14 cases, the path's highest point over the free reagent in r²SCAN+rVV10 put 16 of 22 like pairs (73%) in the measured order, where the mark was 75% and chance gives 50%. No other reagent or sort of surface was tested. Si(CH₃)₄, which doesn't react, lay above SiCl₄ on 5 of the 5 fluorides that have both values, where the mark was 5 of 6. No single step's measured barrier was found. RPBE has no dispersion term, so can put a state that dispersion binds, as it does a large adsorbed molecule, far too high. The methods' agreement is therefore also counted without it. A search with twice the effort and another seed led DFT to a highest saddle or a product over 0.1 eV lower in 8 of 28 repeated cases (by up to 1.19 eV), and to another sort of outcome in 3. On bare oxides alone, it found a lower one in 4 of 7. "], "members": [{"member": "Al(CH₃)₃", "note": "No reliable value was found."}, {"member": "AlCl(CH₃)₂", "note": "F* + AlCl(CH₃)₂ → CH₃* + AlFCl(CH₃). Al goes to a bridging F of the same Zn atom. The Al–F bond is already made at the path's start, and its forming may have a barrier. In r²SCAN+rVV10 this path's own products lie 0.6 eV above the saddle. No path was converged up to one of its minima, so a higher saddle may lie there. In r²SCAN+rVV10 another proposed path, which wasn't followed, has a saddle 0.3 eV lower. It's on the prepared surface, which can rebuild to a lower form. Its own record lists a doubt.", "r²SCAN+rVV10": 1.1, "HSE06-D3(BJ)": 1.13, "rev-vdW-DF2": 0.99, "RPBE": 0.93}, {"member": "AlF(CH₃)₂", "note": "F* + AlF(CH₃)₂ → CH₃* + AlF₂(CH₃). Al goes to a bridging F of the same Zn atom. The Al–F bond is already made at the path's start, and its forming may have a barrier. In r²SCAN+rVV10 this path's own products lie 0.9 eV above the saddle. It's on the prepared surface, which can rebuild to a lower form. Its own record lists a doubt.", "r²SCAN+rVV10": 0.51, "HSE06-D3(BJ)": 0.64, "rev-vdW-DF2": 0.57, "RPBE": 0.87}, {"member": "B(CH₃)₃", "note": "F* + B(CH₃)₃ → CH₃* + BF(CH₃)₂. B goes to a bridging F of the same Zn atom. It's on the prepared surface, which can rebuild to a lower form. Its own record lists a doubt.", "r²SCAN+rVV10": 0.61, "HSE06-D3(BJ)": 0.64, "rev-vdW-DF2": 0.62, "RPBE": 0.81, "ωB97M-V": 0.65}, {"member": "Ga(CH₃)₃", "note": "No reliable value was found."}, {"member": "In(CH₃)₃", "note": "No reliable value was found."}, {"member": "Sn(CH₃)₄", "note": "F* + Sn(CH₃)₄ → CH₃* + SnF(CH₃)₃. Sn goes to a bridging F of the same Zn atom. In r²SCAN+rVV10 this path's own products lie 0.3 eV above the saddle. It's on the prepared surface, which can rebuild to a lower form. Its own record lists a doubt.", "r²SCAN+rVV10": 0.73, "HSE06-D3(BJ)": 0.94, "rev-vdW-DF2": 0.77, "RPBE": 1.2}, {"member": "Zn(CH₃)₂", "note": "No reliable value was found."}], "agreement": {"margin": 0.03, "all methods but RPBE": {"on_each_member's_sign": {"agree": 4, "disagree": 0}, "on_each_pair's_order": {"agree": 5, "disagree": 0, "too_close_to_tell": 1}}, "all methods": {"on_each_member's_sign": {"agree": 4, "disagree": 0}, "on_each_pair's_order": {"agree": 4, "disagree": 2}}, "HSE06-D3(BJ) against r²SCAN+rVV10": {"on_each_member's_sign": {"agree": 4, "disagree": 0}, "on_each_pair's_order": {"agree": 5, "disagree": 0, "too_close_to_tell": 1}, "mean_difference": 0.1, "mean_absolute_difference_as_percent_of_the_mean_size": 13.6, "mean_absolute_difference_in_changes_between_members_as_percent_of_their_mean_size": 33.9}, "rev-vdW-DF2 against r²SCAN+rVV10": {"on_each_member's_sign": {"agree": 4, "disagree": 0}, "on_each_pair's_order": {"agree": 6, "disagree": 0}, "mean_difference": 0.0, "mean_absolute_difference_as_percent_of_the_mean_size": 7.5, "mean_absolute_difference_in_changes_between_members_as_percent_of_their_mean_size": 28.6}, "RPBE against r²SCAN+rVV10": {"on_each_member's_sign": {"agree": 4, "disagree": 0}, "on_each_pair's_order": {"agree": 4, "disagree": 2}, "mean_difference": 0.215, "mean_absolute_difference_as_percent_of_the_mean_size": 40.7, "mean_absolute_difference_in_changes_between_members_as_percent_of_their_mean_size": 110.1}}}, {"quantity": "the saddle's energy from the gas, in eV", "methods_and_checks": ["A model of a step in thermal atomic layer etching. Materials and reagents are varied systematically, so this pair needn't be a known or workable etch. A star marks what is bound to the surface. Each gas is the one written molecule, though some would condense or form dimers, as those of Al and Ga do strongly. Plane-wave PAW DFT on slabs in the DFT code, with no zero-point terms. A learned potential proposed the structures, r²SCAN+rVV10 converged them, and any other method is a single point on those. This sort missed our check against the temperatures at which chlorosilanes begin to exchange Cl for F on fluoride powders, which tests only an order. Over 14 cases, the path's highest point over the free reagent in r²SCAN+rVV10 put 16 of 22 like pairs (73%) in the measured order, where the mark was 75% and chance gives 50%. No other reagent or sort of surface was tested. Si(CH₃)₄, which doesn't react, lay above SiCl₄ on 5 of the 5 fluorides that have both values, where the mark was 5 of 6. No single step's measured barrier was found. RPBE has no dispersion term, so can put a state that dispersion binds, as it does a large adsorbed molecule, far too high. The methods' agreement is therefore also counted without it. A search with twice the effort and another seed led DFT to a highest saddle or a product over 0.1 eV lower in 8 of 28 repeated cases (by up to 1.19 eV), and to another sort of outcome in 3. On bare oxides alone, it found a lower one in 4 of 7. "], "members": [{"member": "Al(CH₃)₃", "note": "F* + Al(CH₃)₃ → CH₃* + AlF(CH₃)₂. Al goes to a bridging F of the same Zn atom. The Al–F bond is already made at the path's start, and its forming may have a barrier. In r²SCAN+rVV10 this path's own products lie 0.7 eV above the saddle. No path was converged up to one of its minima, so a higher saddle may lie there. It's on the prepared surface, which can rebuild to a lower form. Its own record lists a doubt. Its saddle is very loose, or another motion's.", "r²SCAN+rVV10": -1.18, "HSE06-D3(BJ)": -1.11, "rev-vdW-DF2": -0.97, "RPBE": -0.03}, {"member": "AlCl(CH₃)₂", "note": "F* + AlCl(CH₃)₂ → CH₃* + AlFCl(CH₃). Al goes to a bridging F of the same Zn atom. The Al–F bond is already made at the path's start, and its forming may have a barrier. In r²SCAN+rVV10 this path's own products lie 0.6 eV above the saddle. No path was converged up to one of its minima, so a higher saddle may lie there. In r²SCAN+rVV10 another proposed path, which wasn't followed, has a saddle 0.3 eV lower. It's on the prepared surface, which can rebuild to a lower form. Its own record lists a doubt.", "r²SCAN+rVV10": -0.94, "HSE06-D3(BJ)": -0.82, "rev-vdW-DF2": -0.7, "RPBE": 0.35}, {"member": "AlF(CH₃)₂", "note": "F* + AlF(CH₃)₂ → CH₃* + AlF₂(CH₃). Al goes to a bridging F of the same Zn atom. The Al–F bond is already made at the path's start, and its forming may have a barrier. In r²SCAN+rVV10 this path's own products lie 0.9 eV above the saddle. It's on the prepared surface, which can rebuild to a lower form. Its own record lists a doubt.", "r²SCAN+rVV10": -1.34, "HSE06-D3(BJ)": -1.05, "rev-vdW-DF2": -0.87, "RPBE": 0.38}, {"member": "B(CH₃)₃", "note": "F* + B(CH₃)₃ → CH₃* + BF(CH₃)₂. B goes to a bridging F of the same Zn atom. It's on the prepared surface, which can rebuild to a lower form. Its own record lists a doubt.", "r²SCAN+rVV10": 0.11, "HSE06-D3(BJ)": 0.22, "rev-vdW-DF2": 0.29, "RPBE": 1.29, "ωB97M-V": 0.17}, {"member": "Ga(CH₃)₃", "note": "F* + Ga(CH₃)₃ → CH₃* + GaF(CH₃)₂. Ga goes to a bridging F of the same Zn atom. The Ga–F bond is already made at the path's start, and its forming may have a barrier. In r²SCAN+rVV10 this path's own products lie 0.9 eV above the saddle. It's on the prepared surface, which can rebuild to a lower form. Its own record lists a doubt.", "r²SCAN+rVV10": -0.63, "HSE06-D3(BJ)": -0.5, "rev-vdW-DF2": -0.42, "RPBE": 0.63}, {"member": "In(CH₃)₃", "note": "F* + In(CH₃)₃ → CH₃* + InF(CH₃)₂. In goes to a bridging F of the same Zn atom. The In–F bond is already made at the path's start, and its forming may have a barrier. The barrier counts from a state in which one of the gas's ligands is also bonded to another metal atom than the reacting one, and so includes its release from there. In r²SCAN+rVV10 this path's own products lie 1.0 eV above the saddle. No path was converged up to one of its minima, so a higher saddle may lie there. It's on the prepared surface, which can rebuild to a lower form. Its own record lists a doubt.", "r²SCAN+rVV10": -0.7, "HSE06-D3(BJ)": -0.59, "rev-vdW-DF2": -0.37, "RPBE": 0.71}, {"member": "Sn(CH₃)₄", "note": "F* + Sn(CH₃)₄ → CH₃* + SnF(CH₃)₃. Sn goes to a bridging F of the same Zn atom. In r²SCAN+rVV10 this path's own products lie 0.3 eV above the saddle. It's on the prepared surface, which can rebuild to a lower form. Its own record lists a doubt.", "r²SCAN+rVV10": 0.19, "HSE06-D3(BJ)": 0.39, "rev-vdW-DF2": 0.4, "RPBE": 1.68}, {"member": "Zn(CH₃)₂", "note": "F* + Zn(CH₃)₂ → CH₃* + ZnF(CH₃). Zn goes to a bridging F that isn't bonded to that Zn atom. The path's last stretch only trades one F for another, and may not be needed. The barrier counts from a state in which one of the gas's ligands is also bonded to another metal atom than the reacting one, and so includes its release from there. In r²SCAN+rVV10 this path's own products lie 0.9 eV above the saddle. It's on the prepared surface, which can rebuild to a lower form. Its own record lists a doubt.", "r²SCAN+rVV10": -0.46, "HSE06-D3(BJ)": -0.3, "rev-vdW-DF2": -0.12, "RPBE": 0.88}], "agreement": {"margin": 0.03, "all methods but RPBE": {"on_each_member's_sign": {"agree": 8, "disagree": 0}, "on_each_pair's_order": {"agree": 26, "disagree": 2}}, "all methods": {"on_each_member's_sign": {"agree": 2, "disagree": 5, "too_close_to_tell": 1}, "on_each_pair's_order": {"agree": 25, "disagree": 2, "too_close_to_tell": 1}}, "HSE06-D3(BJ) against r²SCAN+rVV10": {"on_each_member's_sign": {"agree": 8, "disagree": 0}, "on_each_pair's_order": {"agree": 27, "disagree": 1}, "mean_difference": 0.149, "mean_absolute_difference_as_percent_of_the_mean_size": 21.4, "mean_absolute_difference_in_changes_between_members_as_percent_of_their_mean_size": 11.5}, "rev-vdW-DF2 against r²SCAN+rVV10": {"on_each_member's_sign": {"agree": 8, "disagree": 0}, "on_each_pair's_order": {"agree": 26, "disagree": 2}, "mean_difference": 0.274, "mean_absolute_difference_as_percent_of_the_mean_size": 39.5, "mean_absolute_difference_in_changes_between_members_as_percent_of_their_mean_size": 16.4}, "RPBE against r²SCAN+rVV10": {"on_each_member's_sign": {"agree": 2, "disagree": 5, "too_close_to_tell": 1}, "on_each_pair's_order": {"agree": 25, "disagree": 2, "too_close_to_tell": 1}, "mean_difference": 1.35, "mean_absolute_difference_as_percent_of_the_mean_size": 195.3, "mean_absolute_difference_in_changes_between_members_as_percent_of_their_mean_size": 32.4}}}, {"quantity": "the adsorption energy, in eV", "methods_and_checks": ["A model of a step in thermal atomic layer etching. Materials and reagents are varied systematically, so this pair needn't be a known or workable etch. A star marks what is bound to the surface. Each gas is the one written molecule, though some would condense or form dimers, as those of Al and Ga do strongly. Plane-wave PAW DFT on slabs in the DFT code, with no zero-point terms. A learned potential proposed the structures, r²SCAN+rVV10 converged them, and any other method is a single point on those. This sort missed our check against the temperatures at which chlorosilanes begin to exchange Cl for F on fluoride powders, which tests only an order. Over 14 cases, the path's highest point over the free reagent in r²SCAN+rVV10 put 16 of 22 like pairs (73%) in the measured order, where the mark was 75% and chance gives 50%. No other reagent or sort of surface was tested. Si(CH₃)₄, which doesn't react, lay above SiCl₄ on 5 of the 5 fluorides that have both values, where the mark was 5 of 6. No single step's measured barrier was found. RPBE has no dispersion term, so can put a state that dispersion binds, as it does a large adsorbed molecule, far too high. The methods' agreement is therefore also counted without it. A search with twice the effort and another seed led DFT to a highest saddle or a product over 0.1 eV lower in 8 of 28 repeated cases (by up to 1.19 eV), and to another sort of outcome in 3. On bare oxides alone, it found a lower one in 4 of 7. "], "members": [{"member": "Al(CH₃)₃", "note": "F* + Al(CH₃)₃ → CH₃* + AlF(CH₃)₂. The gas is bound as an adduct, by its Al to the surface's F. It's on the prepared surface, which can rebuild to a lower form. Its own record lists a doubt.", "r²SCAN+rVV10": -1.64, "HSE06-D3(BJ)": -1.6, "rev-vdW-DF2": -1.48, "RPBE": -0.87}, {"member": "AlCl(CH₃)₂", "note": "F* + AlCl(CH₃)₂ → CH₃* + AlFCl(CH₃). The gas is bound as an adduct, by its Al to the surface's F. It's on the prepared surface, which can rebuild to a lower form. Its own record lists a doubt.", "r²SCAN+rVV10": -2.04, "HSE06-D3(BJ)": -1.95, "rev-vdW-DF2": -1.69, "RPBE": -0.59}, {"member": "AlF(CH₃)₂", "note": "F* + AlF(CH₃)₂ → CH₃* + AlF₂(CH₃). The gas is bound as an adduct, by its Al to the surface's F. It's on the prepared surface, which can rebuild to a lower form. Its own record lists a doubt.", "r²SCAN+rVV10": -1.85, "HSE06-D3(BJ)": -1.69, "rev-vdW-DF2": -1.44, "RPBE": -0.49}, {"member": "B(CH₃)₃", "note": "F* + B(CH₃)₃ → CH₃* + BF(CH₃)₂. It's on the prepared surface, which can rebuild to a lower form. Its own record lists a doubt.", "r²SCAN+rVV10": -0.51, "HSE06-D3(BJ)": -0.41, "rev-vdW-DF2": -0.33, "RPBE": 0.48, "ωB97M-V": -0.48}, {"member": "Ga(CH₃)₃", "note": "F* + Ga(CH₃)₃ → CH₃* + GaF(CH₃)₂. The gas is bound as an adduct, by its Ga to the surface's F. It's on the prepared surface, which can rebuild to a lower form. Its own record lists a doubt. In the adsorbed complex, from which the barrier counts, a ligand has all but passed to Zn133, which has moved 1.9 Å from its site and let go of O117. So the adsorption energy includes most of that transfer, and the barrier its undoing. ", "HSE06-D3(BJ)": -0.95, "rev-vdW-DF2": -0.93, "RPBE": -0.27}, {"member": "In(CH₃)₃", "note": "F* + In(CH₃)₃ → CH₃* + InF(CH₃)₂. The gas is bound as an adduct, by its In to the surface's F. A ligand has all but passed to the surface. It's on the prepared surface, which can rebuild to a lower form. Its own record lists a doubt. In the adsorbed complex, from which the barrier counts, a CH₃ is on Zn135, which has moved 2.1 Å from its site and let go of O119. ", "r²SCAN+rVV10": -1.46, "HSE06-D3(BJ)": -1.24, "rev-vdW-DF2": -1.22, "RPBE": -0.28}, {"member": "Sn(CH₃)₄", "note": "F* + Sn(CH₃)₄ → CH₃* + SnF(CH₃)₃. It's on the prepared surface, which can rebuild to a lower form. Its own record lists a doubt.", "r²SCAN+rVV10": -0.54, "HSE06-D3(BJ)": -0.54, "rev-vdW-DF2": -0.37, "RPBE": 0.49}, {"member": "Zn(CH₃)₂", "note": "F* + Zn(CH₃)₂ → CH₃* + ZnF(CH₃). The gas is bound as an adduct, by its Zn to the surface's F. It's on the prepared surface, which can rebuild to a lower form. Its own record lists a doubt. In the adsorbed complex, from which the barrier counts, a CH₃ bridges to Zn134, which has moved 1.9 Å from its site and let go of O118. ", "r²SCAN+rVV10": -0.94, "HSE06-D3(BJ)": -0.79, "rev-vdW-DF2": -0.66, "RPBE": 0.07}]}, {"quantity": "the reaction energy, in eV", "methods_and_checks": ["A model of a step in thermal atomic layer etching. Materials and reagents are varied systematically, so this pair needn't be a known or workable etch. A star marks what is bound to the surface. Each gas is the one written molecule, though some would condense or form dimers, as those of Al and Ga do strongly. Plane-wave PAW DFT on slabs in the DFT code, with no zero-point terms. A learned potential proposed the structures, r²SCAN+rVV10 converged them, and any other method is a single point on those. This sort missed our check against the temperatures at which chlorosilanes begin to exchange Cl for F on fluoride powders, which tests only an order. Over 14 cases, the path's highest point over the free reagent in r²SCAN+rVV10 put 16 of 22 like pairs (73%) in the measured order, where the mark was 75% and chance gives 50%. No other reagent or sort of surface was tested. Si(CH₃)₄, which doesn't react, lay above SiCl₄ on 5 of the 5 fluorides that have both values, where the mark was 5 of 6. No single step's measured barrier was found. RPBE has no dispersion term, so can put a state that dispersion binds, as it does a large adsorbed molecule, far too high. The methods' agreement is therefore also counted without it. A search with twice the effort and another seed led DFT to a highest saddle or a product over 0.1 eV lower in 8 of 28 repeated cases (by up to 1.19 eV), and to another sort of outcome in 3. On bare oxides alone, it found a lower one in 4 of 7. "], "members": [{"member": "Al(CH₃)₃", "note": "F* + Al(CH₃)₃ → CH₃* + AlF(CH₃)₂. It's on the prepared surface, which can rebuild to a lower form. The surface after is in the lowest form that was found with the ligand on that atom, and not the path's own. In that form the metal atom has moved by 4.5 Å, and the value includes that. In that form, 1 of the surface's own O has changed site. That state's energy includes this, on which the methods can differ much. Its own record lists a doubt.", "r²SCAN+rVV10": -0.88, "rev-vdW-DF2": -0.97, "RPBE": -0.94, "HSE06-D3(BJ)": -0.8}, {"member": "AlCl(CH₃)₂", "note": "F* + AlCl(CH₃)₂ → CH₃* + AlFCl(CH₃). It's on the prepared surface, which can rebuild to a lower form. The surface after is in the lowest form that was found with the ligand on that atom, and not the path's own. In that form the metal atom has moved by 4.5 Å, and the value includes that. In that form, 1 of the surface's own O has changed site. That state's energy includes this, on which the methods can differ much. Its own record lists a doubt.", "r²SCAN+rVV10": -0.73, "rev-vdW-DF2": -0.8, "RPBE": -0.77, "HSE06-D3(BJ)": -0.64}, {"member": "AlF(CH₃)₂", "note": "F* + AlF(CH₃)₂ → CH₃* + AlF₂(CH₃). It's on the prepared surface, which can rebuild to a lower form. The surface after is in the lowest form that was found with the ligand on that atom, and not the path's own. In that form the metal atom has moved by 4.5 Å, and the value includes that. In that form, 1 of the surface's own O has changed site. That state's energy includes this, on which the methods can differ much. Its own record lists a doubt.", "r²SCAN+rVV10": -0.75, "rev-vdW-DF2": -0.82, "RPBE": -0.79, "HSE06-D3(BJ)": -0.67}, {"member": "B(CH₃)₃", "note": "F* + B(CH₃)₃ → CH₃* + BF(CH₃)₂. It's on the prepared surface, which can rebuild to a lower form. The surface after is in the lowest form that was found with the ligand on that atom, and not the path's own. In that form the metal atom has moved by 4.5 Å, and the value includes that. In that form, 1 of the surface's own O has changed site. That state's energy includes this, on which the methods can differ much. Its own record lists a doubt.", "r²SCAN+rVV10": -0.36, "rev-vdW-DF2": -0.44, "RPBE": -0.45, "HSE06-D3(BJ)": -0.31}, {"member": "Ga(CH₃)₃", "note": "F* + Ga(CH₃)₃ → CH₃* + GaF(CH₃)₂. It's on the prepared surface, which can rebuild to a lower form. The surface after is in the lowest form that was found with the ligand on that atom, and not the path's own. In that form the metal atom has moved by 4.5 Å, and the value includes that. In that form, 1 of the surface's own O has changed site. That state's energy includes this, on which the methods can differ much. Its own record lists a doubt.", "r²SCAN+rVV10": -0.12, "rev-vdW-DF2": -0.23, "RPBE": -0.23, "HSE06-D3(BJ)": -0.04}, {"member": "In(CH₃)₃", "note": "F* + In(CH₃)₃ → CH₃* + InF(CH₃)₂. It's on the prepared surface, which can rebuild to a lower form. The surface after is in the lowest form that was found with the ligand on that atom, and not the path's own. In that form the metal atom has moved by 4.5 Å, and the value includes that. In that form, 1 of the surface's own O has changed site. That state's energy includes this, on which the methods can differ much. Its own record lists a doubt.", "r²SCAN+rVV10": -0.09, "rev-vdW-DF2": -0.2, "RPBE": -0.21, "HSE06-D3(BJ)": 0.03}, {"member": "Sn(CH₃)₄", "note": "F* + Sn(CH₃)₄ → CH₃* + SnF(CH₃)₃. It's on the prepared surface, which can rebuild to a lower form. The surface after is in the lowest form that was found with the ligand on that atom, and not the path's own. In that form the metal atom has moved by 4.5 Å, and the value includes that. In that form, 1 of the surface's own O has changed site. That state's energy includes this, on which the methods can differ much. Its own record lists a doubt.", "r²SCAN+rVV10": 0.1, "rev-vdW-DF2": 0.02, "RPBE": -0.02, "HSE06-D3(BJ)": 0.21}, {"member": "Zn(CH₃)₂", "note": "F* + Zn(CH₃)₂ → CH₃* + ZnF(CH₃). It's on the prepared surface, which can rebuild to a lower form. The surface after is in the lowest form that was found with the ligand on that atom, and not the path's own. In that form the metal atom has moved by 4.5 Å, and the value includes that. In that form, 1 of the surface's own O has changed site. That state's energy includes this, on which the methods can differ much. Its own record lists a doubt.", "r²SCAN+rVV10": 0.11, "rev-vdW-DF2": 0.0, "RPBE": 0.0, "HSE06-D3(BJ)": 0.17}], "agreement": {"margin": 0.03, "all methods but RPBE": {"on_each_member's_sign": {"agree": 5, "disagree": 0, "too_close_to_tell": 3}, "on_each_pair's_order": {"agree": 25, "disagree": 0, "too_close_to_tell": 3}}, "all methods": {"on_each_member's_sign": {"agree": 5, "disagree": 0, "too_close_to_tell": 3}, "on_each_pair's_order": {"agree": 25, "disagree": 0, "too_close_to_tell": 3}}, "rev-vdW-DF2 against r²SCAN+rVV10": {"on_each_member's_sign": {"agree": 6, "disagree": 0, "too_close_to_tell": 2}, "on_each_pair's_order": {"agree": 25, "disagree": 0, "too_close_to_tell": 3}, "mean_difference": -0.09, "mean_absolute_difference_as_percent_of_the_mean_size": 22.9, "mean_absolute_difference_in_changes_between_members_as_percent_of_their_mean_size": 4.3}, "HSE06-D3(BJ) against r²SCAN+rVV10": {"on_each_member's_sign": {"agree": 7, "disagree": 0, "too_close_to_tell": 1}, "on_each_pair's_order": {"agree": 25, "disagree": 0, "too_close_to_tell": 3}, "mean_difference": 0.0837, "mean_absolute_difference_as_percent_of_the_mean_size": 21.3, "mean_absolute_difference_in_changes_between_members_as_percent_of_their_mean_size": 5.8}, "RPBE against r²SCAN+rVV10": {"on_each_member's_sign": {"agree": 6, "disagree": 0, "too_close_to_tell": 2}, "on_each_pair's_order": {"agree": 25, "disagree": 0, "too_close_to_tell": 3}, "mean_difference": -0.0863, "mean_absolute_difference_as_percent_of_the_mean_size": 22.0, "mean_absolute_difference_in_changes_between_members_as_percent_of_their_mean_size": 8.5}}}]}